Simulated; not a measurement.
{"what": "The least recoil energy that knocks O off a surface, as in sputtering and in the ion step of plasma atomic layer etching", "surface": "bare monoclinic ZrO₂(-111)", "kick": "It's given to the O atom, 25° from the outward normal, towards one azimuth that was drawn at random from those with no atom straight ahead.", "series": "Other records change the material, its ending, the modifier, its coverage, the kicked atoms or the angle.", "method": "Born–Oppenheimer molecular dynamics in plane-wave PAW DFT, with r²SCAN in VASP, a cutoff of 400 eV and no dipole correction. It has Γ alone, Gaussian smearing of 0.08 eV, whose free energy it follows, and the PAW files O and Zr_sv.", "search": "The kicked atoms are given one common velocity, and the rest start still, at 0 K. Velocity Verlet moves them on VASP's forces, with no thermostat and a time step that keeps each move under about 0.1 Å. As bonds stretch, the electrons are solved again from spin-polarised starts, and a lower state is taken. A trial near the threshold then goes back to about where that state became the lower. The energy that it still gains is added to the outward motion of the kicked atoms and their ligands. A trial ends once the leading atom has turned back, or has come clear, with whatever it carries, by 2.5 Å more than the covalent radii's sum and at least 4 Å, or by 0.8 Å less once it's over the whole slab and pulled by under 0.2 eV/Å. One that does neither in 1.6 ps or 700 steps, or that nears the slab's next image, counts as not leaving. One that is clear counts as leaving if it has energy to spare. That is its kinetic energy along the normal, less the binding that remains and the numerical drift of the total energy, of which a hot molecule, or one with atoms that weren't kicked, is charged only its rise's share. The binding comes from the slab and the fragment calculated apart, each neutral and as it stands. Kicks are tried until one that takes it off and one that doesn't lie within 6%. That assumes that a stronger kick never does less, which can fail where the atom runs into others or can take them with it. Where that seemed likely, a weaker kick was tried too.", "limits": "This is one site and one direction, and counts only the first flight. What leaves is taken to be neutral, and the electrons stay in their lowest state that was found. Their total spin is free to change, which a real flight may be too quick for, and would then cost more. There are no vibrations, which would spread the threshold, and no spin–orbit coupling, which would lower it for a heavy open-shell atom. It isn't the ion energy at which sputtering begins, since an ion passes on only part of its energy, and that has to be turned outwards.", "check_against_measurements": "Three thresholds in r²SCAN were checked against electron-beam damage. A threshold's largest part is the energy to free an atom, which was checked by 24 elements' cohesive energies, without zero-point or spin–orbit terms. In r²SCAN those are a mean of 0.36 eV (6%) off, and the differences between elements 0.51 eV (25%), of which 94% have the right sign. The three thresholds meet the marks that were set beforehand, and those differences miss theirs, of 20%. Neither check has a surface of this sort, so it's unchecked.", "slab": "Zr₃₆O₇₂, over 133 Å². The slab was cut from the bulk crystal, with 3 trilayers, of which the lowest is held. Its back is bare and relaxed. Its lattice is r²SCAN+rVV10's, from our DFT code. Its free atoms were relaxed in r²SCAN in VASP, to a largest force of 0.04 eV/Å.", "threshold_in_r²SCAN": {"eV": 13.0, "between_eV": [12.49, 13.18], "found": "where the spare energy vanishes, by interpolation", "the_O_leaves_just_above_it_as": "O", "ratio_to_the_frozen_removal_energy": 1.38, "note": "After a kick of 12.49 eV, O comes clear, but too slowly along the normal to get away. It then still has 2.2 eV of sideways motion, and wasn't followed further, so it might bounce off, and a kick under this threshold remove it in the end."}, "the_kicked_atoms": {"about": "In r²SCAN, before the kick. Bonds are judged by distance, up to 1.25 times the covalent radii's sum, but none is counted between a compound's cations, and only one for an H on a non-metal. Bader's charges scatter by about 0.1 e between like atoms.", "kicked_mass_Da": 16.0, "depth_of_the_O_under_the_highest_atom_Å": 0.0, "bonds_to_the_rest_Å": {"O–Zr": [1.98, 1.98]}, "Bader_charges_e": {"the_kicked_O": -1.2, "mean_of_the_atoms_that_hold_it": {"Zr": 2.62}}, "the_slab's_gap_on_these_k_points_eV": 4.16}, "frozen_removal_energy": {"about": "The energy to take the kicked atoms far away with every atom frozen, theirs and the slab's, as single points on the r²SCAN structure. The slab and the free atoms are each neutral, and each the lowest that a few starting spins led to. The other methods start from r²SCAN's electronic states, and only rVV10 has long-range dispersion. Nothing relaxes, so it's more than a desorption energy.", "eV": {"r²SCAN": 9.42, "r²SCAN+rVV10": 9.51, "PBEsol": 9.85, "RPBE": 8.94, "HSE06": 9.18}, "the_methods": "agree that it costs energy", "spread_eV": 0.91, "spread_%_of_r²SCAN's": 9.6, "moments_in_r²SCAN_μB": {"free O": 2, "the slab that is left": 0.0}}, "trials_in_r²SCAN": [{"kick_eV": 12.49, "outcome": "O comes clear, but would fall back", "after_fs": 78, "steps_calculated": 67, "highest_rise_Å": 3.63, "kinetic_energy_along_the_normal_eV": 0.3, "binding_that_remains_eV": 0.57, "spare_eV": -0.33, "gained_by_changes_of_spin_state_eV": 0.01, "drift_of_the_total_energy_%_of_the_kick": 0.5}, {"kick_eV": 13.18, "outcome": "O leaves", "after_fs": 71, "steps_calculated": 66, "highest_rise_Å": 3.92, "kinetic_energy_along_the_normal_eV": 0.8, "binding_that_remains_eV": 0.58, "spare_eV": 0.15, "gained_by_changes_of_spin_state_eV": 0.01, "drift_of_the_total_energy_%_of_the_kick": 0.5}, {"kick_eV": 13.91, "outcome": "O leaves", "after_fs": 63, "steps_calculated": 64, "highest_rise_Å": 4.04, "kinetic_energy_along_the_normal_eV": 1.39, "binding_that_remains_eV": 0.61, "spare_eV": 0.73, "gained_by_changes_of_spin_state_eV": 0.01, "drift_of_the_total_energy_%_of_the_kick": 0.4}, {"kick_eV": 14.89, "outcome": "O leaves", "after_fs": 56, "steps_calculated": 73, "highest_rise_Å": 4.11, "kinetic_energy_along_the_normal_eV": 2.26, "binding_that_remains_eV": 0.64, "spare_eV": 1.55, "gained_by_changes_of_spin_state_eV": 0.05, "drift_of_the_total_energy_%_of_the_kick": 0.5}], "the_slowest_flight_that_left": {"about": "In r²SCAN, after the kick of 13.18 eV. The rise, the kinetic energy and the pull are along the normal, for the centre of mass of the kicked atoms with any ligands that hung on them, less any that have broken away. Their moment is that within the PAW spheres, which hold only part of it.", "columns": ["fs", "rise_Å", "kinetic_energy_eV", "the_cell's_potential_energy_eV", "pull_back_eV_per_Å", "moment_μB"], "rows": [[5.11, 0.57, 9.16, 1.76, 4.74, 0.0], [9.92, 1.04, 6.69, 3.98, 5.52, 0.0], [16.31, 1.55, 4.35, 5.85, 3.47, 0.72], [23.44, 2.02, 2.98, 6.92, 2.49, 0.85], [32.38, 2.5, 1.96, 7.76, 1.72, 0.97], [44.7, 3.04, 1.25, 8.57, 0.98, 1.11], [58.09, 3.51, 0.92, 9.15, 0.48, 1.2]], "hardest_pull_eV_per_Å": 5.52, "at_a_rise_of_Å": 1.04, "as_O_comes_clear": {"angle_from_the_normal_deg": 60, "kinetic_energy_of_its_sideways_motion_eV": 2.48, "kinetic_energy_of_the_slab_eV": 0.61, "largest_move_of_an_atom_of_the_slab_Å": 0.41}}, "least_energy_of_a_particle_that_could_give_the_kick": {"about": "By the kinematics of one elastic head-on collision, from the r²SCAN threshold. They hold only for one direct hit from behind the atom, as by an electron that has crossed a thin foil, and aren't thresholds for a plasma's ions.", "an_ion_eV": {"He": 20.2, "Ne": 13.1, "Ar": 15.9, "Kr": 24.1, "Xe": 33.5}, "an_electron_keV": 87.1}, "tests_of_the_method": {"The frozen removal energy in r²SCAN on a shifted 2×2 mesh": {"eV": 9.44, "difference_eV": 0.02, "difference_%": 0.2}}, "structure": {"about": "In Å, with atoms counted from 0.", "cell": [[11.97, 0.0, 0.0], [-4.981, 11.115, 0.0], [0.0, 0.0, 22.8]], "symbols": ["O", "O", "O", "O", "O", "O", "O", "O", "O", "Zr", "Zr", "Zr", "O", "O", "O", "Zr", "Zr", "Zr", "Zr", "Zr", "Zr", "O", "O", "O", "Zr", "Zr", "Zr", "O", "O", "O", "O", "O", "O", "O", "O", "O", "O", "O", "O", "O", "O", "O", "O", "O", "O", "Zr", "Zr", "Zr", "O", "O", "O", "Zr", "Zr", "Zr", "Zr", "Zr", "Zr", "O", "O", "O", "Zr", "Zr", "Zr", "O", "O", "O", "O", "O", "O", "O", "O", "O", "O", "O", "O", "O", "O", "O", "O", "O", "O", "Zr", "Zr", "Zr", "O", "O", "O", "Zr", "Zr", "Zr", "Zr", "Zr", "Zr", "O", "O", "O", "Zr", "Zr", "Zr", "O", "O", "O", "O", "O", "O", "O", "O", "O"], "positions": [[-3.298, 10.642, 2.0], [2.352, 6.937, 2.0], [8.003, 3.232, 2.0], [5.032, 4.147, 2.446], [10.682, 0.442, 2.446], [-0.619, 7.852, 2.446], [4.436, 0.532, 2.537], [5.106, 7.942, 2.537], [-1.214, 4.237, 2.537], [-1.773, 9.757, 2.899], [3.877, 6.052, 2.899], [9.528, 2.347, 2.899], [2.582, 4.364, 2.926], [8.232, 0.659, 2.926], [-3.069, 8.069, 2.926], [3.832, 2.599, 3.155], [4.501, 10.009, 3.155], [-1.819, 6.304, 3.155], [0.657, 3.833, 3.431], [6.307, 0.128, 3.431], [6.976, 7.538, 3.431], [1.8, 2.027, 3.142], [2.47, 9.437, 3.142], [8.12, 5.732, 3.142], [0.589, 0.353, 3.428], [1.258, 7.762, 3.428], [6.909, 4.058, 3.428], [5.876, 2.143, 3.948], [6.546, 9.553, 3.948], [0.226, 5.848, 3.948], [0.108, 9.667, 4.149], [5.758, 5.962, 4.149], [-0.562, 2.257, 4.149], [-2.708, 10.508, 4.498], [2.943, 6.803, 4.498], [8.593, 3.098, 4.498], [3.775, 2.959, 5.147], [4.445, 10.37, 5.147], [-1.875, 6.665, 5.147], [1.046, 3.921, 5.519], [6.696, 0.216, 5.519], [7.365, 7.626, 5.519], [0.245, 0.305, 5.739], [0.914, 7.715, 5.738], [6.565, 4.01, 5.739], [5.542, 2.072, 6.056], [6.211, 9.482, 6.056], [-0.109, 5.777, 6.056], [4.25, 0.471, 6.196], [4.919, 7.881, 6.196], [-1.4, 4.176, 6.195], [0.392, 9.703, 6.3], [6.042, 5.998, 6.3], [-0.278, 2.293, 6.3], [-2.683, 11.019, 6.526], [2.968, 7.314, 6.526], [8.618, 3.609, 6.526], [-1.561, 9.134, 6.622], [4.09, 5.429, 6.622], [9.74, 1.724, 6.622], [2.799, 3.829, 6.773], [8.449, 0.124, 6.773], [-2.851, 7.534, 6.773], [1.774, 1.891, 7.09], [2.443, 9.301, 7.09], [8.094, 5.596, 7.09], [1.645, 5.686, 7.312], [7.296, 1.981, 7.312], [-4.005, 9.391, 7.312], [4.569, 2.941, 7.686], [5.238, 10.35, 7.686], [-1.082, 6.645, 7.686], [0.411, 10.213, 8.331], [6.062, 6.508, 8.331], [-0.258, 2.804, 8.331], [-2.399, 11.054, 8.678], [3.251, 7.348, 8.678], [8.902, 3.643, 8.678], [2.466, 3.757, 8.879], [8.116, 0.052, 8.879], [-3.184, 7.462, 8.879], [1.431, 1.842, 9.405], [2.101, 9.252, 9.405], [7.751, 5.547, 9.405], [0.22, 0.168, 9.693], [0.89, 7.577, 9.692], [6.54, 3.873, 9.693], [2.035, 5.772, 9.399], [7.685, 2.067, 9.399], [-3.615, 9.477, 9.399], [4.51, 3.298, 9.677], [5.18, 10.708, 9.677], [-1.14, 7.003, 9.677], [5.76, 1.538, 9.92], [6.43, 8.948, 9.92], [0.11, 5.243, 9.921], [-0.519, 10.962, 9.937], [5.131, 7.257, 9.936], [-1.189, 3.552, 9.937], [-1.751, 9.074, 10.303], [3.9, 5.368, 10.303], [9.55, 1.664, 10.303], [3.308, 1.752, 10.39], [3.977, 9.162, 10.39], [-2.342, 5.457, 10.39], [0.337, 2.665, 10.835], [1.007, 10.075, 10.835], [6.656, 6.37, 10.835]], "held_atoms": [0, 1, 2, 3, 4, 5, 6, 7, 8, 9, 10, 11, 12, 13, 14, 15, 16, 17, 18, 19, 20, 21, 22, 23, 24, 25, 26, 27, 28, 29, 30, 31, 32, 33, 34, 35], "kicked_atoms": [105], "direction_of_the_kick": [-0.274, 0.322, 0.906], "moves_of_over_0.2_Å_by_the_end_of_the_trial_at_13.18_eV": {"O 74": [-0.01, -0.13, 0.27], "Zr 81": [0.11, -0.09, -0.16], "O 84": [0.12, 0.02, 0.26], "Zr 98": [-0.1, 0.08, 0.39], "O 105": [-3.06, 2.56, 3.92]}}, "run_times": ["r²SCAN relaxation in VASP (108 atoms): 851 s on 32 vCPUs (AMD EPYC).", "single point in VASP (r²SCAN), 8 runs (107 to 108 atoms): 252 to 3,403 s each on 32 vCPUs (AMD EPYC, Intel Xeon).", "single points of a free atom or molecule in VASP, in several spin states (r²SCAN) (1 atoms): 37 s on 16 vCPUs (AMD EPYC).", "a leg of a r²SCAN trajectory in VASP, 18 runs (108 atoms): 1,180 to 6,744 s each on 32 vCPUs (AMD EPYC, Intel Xeon).", "single points in VASP (r²SCAN, r²SCAN+rVV10, PBEsol, RPBE), 2 runs (107 to 108 atoms): 329 to 757 s each on 32 vCPUs (AMD EPYC).", "single points of a free atom or molecule in VASP, in several spin states (r²SCAN, r²SCAN+rVV10, PBEsol, RPBE) (1 atoms): 45 s on 16 vCPUs (AMD EPYC).", "r²SCAN single point in VASP, with Bader's charges by critic2 (108 atoms): 126 s on 32 vCPUs (AMD EPYC).", "single points in VASP (r²SCAN, HSE06), 2 runs (107 to 108 atoms): 943 to 2,201 s each on 32 vCPUs (AMD EPYC).", "single points of a free atom or molecule in VASP, in several spin states (r²SCAN, HSE06) (1 atoms): 55 s on 16 vCPUs (AMD EPYC)."]}